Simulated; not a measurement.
{"material": "VP₄ on ZnO(000-1)", "family": "contacts to zinc oxide and gallium oxide", "design": {"semiconductor": "ZnO", "face": "(000-1)", "contact": "VP4"}, "name": "VP₄ on ZnO(000-1)", "semiconductor": "ZnO", "semiconductor_face": "(000-1)", "contact": "VP4", "contact_structure": "relaxed from COD 1536132", "contact_space_group": "C2/c", "spin": "none, so any magnetic order is left out", "terminating_element": null, "segregated_element": null, "method": "Periodic cells of alternating semiconductor and contact, each with two interfaces and its own orientation of the contact, which takes the strain. The learned potential PET-MAD chose each cell's endings and arrangement. Our DFT code then relaxed all but the semiconductor's middle in r²SCAN (PAW, 480 eV). A barrier joins r²SCAN's Fermi level to the bulk's HSE06 band edges through the electrostatic potential in that middle, with spin–orbit coupling in the valence edge. It is the named face's, and the interface energy is the mean of that face's and the opposite one's. The interface energy is against the bulk semiconductor and the strained contact, whose strain energy is the learned potential's, at the chemical potentials given, which are in the middle of any range that is left free, and against the pure element for any added atoms. That with no reservoir has each cell at the potentials that favour it least, of those that the two crystals allow. A relaxation has settled once its forces are under 0.12 eV/Å and the next step promises under 0.03 eV, or once they are under 0.35 eV/Å and two steps have gained under 0.03 eV.", "check_against_measurements": {"summary": "This method failed its comparison with measurements on such contacts. Against published electron barriers of 28 contacts on ZnO and β-Ga₂O₃, it was 0.57 eV off (root mean square), and 0.28 eV too low on average. The difference between two contacts was 0.75 eV off, which is worse than the 0.25 eV of predicting none, as it makes barriers vary with the metal far more than measured ones do. Compounds and interface energies are unchecked. That comparison came before the search was made to favour stoichiometric faces, and a rerun of most of its cases was still worse than predicting none. The calculated gaps of ZnO and β-Ga₂O₃ are only 2.50 and 4.19 eV, against a measured 3.35 (as quoted in Allen's thesis, University of Canterbury, 2008) and 4.88 (as quoted by Mock et al., Physical Review B 96, 245205, 2017), so hole barriers are probably too low. So these values are this method's, and aren't known to be a real contact's.", "properties": {}}, "notes": ["with one cell, the barrier is that of the arrangement found, and another search could give a different one", "on this polar face the barrier is rough, as the potential's slope in the semiconductor's middle is followed in a straight line to the face", "every interface is clean and at 0 K; the search lets the outer 3 to 4 Å of each crystal mix, which for a reactive metal can take up most or all of the contact, as that may be only 11 Å thick", "the search is short and can miss the lowest arrangement, and the barriers have no image lowering or band bending", "the k-mesh is shifted to leave out the zone's centre, so states at a band's very edge aren't sampled; a negative barrier means that the Fermi level lies in the band, and its size is rough", "VASP supplied the band edges' small steps from the k-mesh to the true extrema, and the spin–orbit shift", "in choosing the cells, any more or less O than a stoichiometric face has was priced at whichever end of the semiconductor's range of chemical potentials favours it least", "the search could add or remove outer atoms, so the element that meets the contact needn't be the one that usually ends this face"], "caution": "Some of these results are doubtful; see the notes after them.", "electron_barrier_eV": -0.17, "hole_barrier_eV": 2.67, "hse06_band_gap_eV": 2.5, "interface_energy_J_per_m2": 0.98, "interface_energy_with_no_reservoir_J_per_m2": 1.01, "values_are": "means over the cells", "cells_without_a_result": 0, "barrier_standard_error_eV": 0.27, "barrier_standard_error_is": "from the 0.27 eV by which such a contact's cells usually scatter", "chemical_potentials_against_the_elements_eV": {"Zn": -1.64, "O": -1.64, "V": -1.02, "P": -0.25}, "cells": [{"contact_face": "(13-1)", "contact_strains_percent": [4.9, -6.1], "area_angstrom2": 54.5, "formula": "O54P39V10Zn54", "electron_barrier_eV": -0.17, "hole_barrier_eV": 2.67, "interface_energy_J_per_m2": 0.98, "rough_electron_barrier_at_the_opposite_face_eV": 0.16, "k_mesh": [4, 4, 1], "largest_force_eV_per_angstrom": 0.072, "relaxation_settled": true, "thickest_mixed_layer_angstrom": 0.0, "contact_atoms": 49, "contact_atoms_over_3.6_angstrom_from_the_semiconductors": 33, "structure_from_the_learned_potential": {"lattice_angstrom": [[-3.239, 5.61, 0.0], [-6.478, -5.61, 0.0], [2.02, -0.588, 37.85]], "species": ["P", "P", "P", "P", "P", "P", "V", "P", "V", "P", "P", "P", "P", "Zn", "Zn", "Zn", "Zn", "Zn", "O", "Zn", "O", "O", "O", "O", "O", "Zn", "Zn", "Zn", "Zn", "Zn", "Zn", "O", "O", "O", "O", "O", "O", "Zn", "Zn", "Zn", "Zn", "Zn", "Zn", "O", "O", "O", "O", "O", "O", "Zn", "Zn", "Zn", "Zn", "Zn", "Zn", "O", "O", "O", "O", "O", "O", "Zn", "Zn", "Zn", "Zn", "Zn", "Zn", "O", "O", "O", "O", "O", "O", "Zn", "Zn", "Zn", "Zn", "Zn", "Zn", "O", "O", "O", "O", "O", "O", "Zn", "Zn", "Zn", "Zn", "Zn", "Zn", "O", "O", "O", "O", "O", "O", "Zn", "Zn", "Zn", "Zn", "Zn", "Zn", "O", "O", "O", "O", "O", "O", "Zn", "Zn", "Zn", "Zn", "Zn", "Zn", "O", "O", "O", "O", "O", "O", "P", "P", "P", "V", "V", "P", "P", "P", "P", "P", "P", "P", "P", "V", "V", "P", "P", "P", "P", "P", "P", "P", "P", "V", "V", "P", "P", "P", "P", "P", "P", "P", "P", "V", "V", "P"], "cartesian_positions_angstrom": [[-7.019, 2.189, -16.151], [-2.093, -0.659, -15.918], [-8.488, -0.601, -15.783], [-3.292, 1.951, -14.167], [-6.432, -3.632, -14.076], [-4.751, -0.991, -13.914], [-4.125, -3.312, -13.892], [-1.305, -0.731, -13.753], [-8.709, -0.115, -13.517], [-5.131, 2.825, -13.189], [-8.165, -2.48, -13.176], [-6.47, 0.213, -13.113], [-3.153, 0.153, -12.946], [-8.101, -2.794, -10.818], [-4.854, 2.81, -10.815], [-6.471, 0.019, -10.782], [-3.234, 0.055, -10.594], [-3.252, 5.594, -10.864], [-3.253, 3.737, -10.128], [-4.86, -2.821, -10.586], [-6.475, -1.857, -10.141], [-8.114, 0.92, -10.111], [-3.242, -1.855, -10.112], [-4.882, 0.972, -10.067], [-1.566, 0.966, -10.104], [-4.869, 0.956, -8.081], [-3.241, 3.742, -8.142], [-6.49, -1.858, -8.123], [-3.226, -1.863, -8.094], [-1.594, 0.953, -8.109], [-8.103, 0.92, -8.107], [-4.862, -2.802, -7.545], [-3.237, 5.604, -7.509], [-3.229, 0.016, -7.532], [-6.481, 0.001, -7.51], [-4.854, 2.824, -7.501], [-8.098, -2.79, -7.52], [-6.479, 0.0, -5.515], [-4.856, 2.813, -5.51], [-4.86, -2.803, -5.535], [-3.236, 0.005, -5.53], [-8.098, -2.801, -5.526], [-0.0, 0.0, -5.517], [-8.097, 0.942, -4.918], [-3.244, -1.864, -4.921], [-6.476, -1.87, -4.919], [-4.856, 0.939, -4.919], [-3.235, 3.744, -4.911], [-1.62, 0.94, -4.918], [-8.097, 0.935, -2.929], [-3.239, -1.87, -2.929], [-6.478, -1.87, -2.929], [-4.858, 0.935, -2.929], [-3.239, 3.74, -2.929], [-1.619, 0.935, -2.929], [-6.478, 0.0, -2.296], [-4.858, 2.805, -2.296], [-4.858, -2.805, -2.296], [-3.239, 0.0, -2.296], [-8.097, -2.805, -2.296], [0.0, 0.0, -2.296], [-6.478, 0.0, -0.316], [-4.858, 2.805, -0.316], [-4.858, -2.805, -0.316], [-3.239, 0.0, -0.316], [-8.097, -2.805, -0.316], [0.0, 0.0, -0.316], [-8.097, 0.935, 0.316], [-3.239, -1.87, 0.316], [-6.478, -1.87, 0.316], [-4.858, 0.935, 0.316], [-3.239, 3.74, 0.316], [-1.619, 0.935, 0.316], [-8.097, 0.935, 2.296], [-3.239, -1.87, 2.296], [-6.478, -1.87, 2.296], [-4.858, 0.935, 2.296], [-3.239, 3.74, 2.296], [-1.619, 0.935, 2.296], [-6.478, 0.0, 2.929], [-4.858, 2.805, 2.929], [-4.858, -2.805, 2.929], [-3.239, 0.0, 2.929], [-8.097, -2.805, 2.929], [0.0, 0.0, 2.929], [-6.485, 0.003, 4.885], [-4.87, 2.809, 4.896], [-4.85, -2.808, 4.897], [-3.237, -0.027, 4.894], [-8.104, -2.809, 4.89], [0.009, -0.001, 4.882], [-8.099, 0.929, 5.573], [-3.243, -1.882, 5.596], [-6.479, -1.866, 5.531], [-4.858, 0.929, 5.524], [-3.243, 3.745, 5.545], [-1.613, 0.926, 5.532], [-4.832, 0.925, 7.468], [-1.604, 0.91, 7.475], [-6.473, -1.858, 7.474], [-3.258, 3.755, 7.495], [-8.113, 0.932, 7.527], [-3.26, -1.904, 7.582], [-1.625, 2.804, 8.088], [-3.226, 0.012, 8.143], [-4.829, 2.769, 8.155], [-4.92, -2.828, 8.189], [-6.463, 0.016, 8.185], [-9.715, -0.006, 8.258], [-1.599, 2.716, 10.0], [-3.107, -0.09, 10.103], [-6.396, -0.031, 10.102], [-4.912, 2.77, 10.111], [-4.932, -2.714, 10.178], [-0.07, 0.017, 10.21], [-3.26, -1.921, 10.466], [-6.611, -1.853, 10.768], [-3.234, 3.68, 10.776], [-1.645, 0.97, 10.85], [-8.04, 0.955, 10.89], [-4.76, 0.884, 10.942], [-2.884, 3.472, 12.487], [-7.685, 0.691, 12.55], [-4.36, 0.872, 12.627], [-7.096, -1.719, 12.747], [-2.012, 1.229, 12.956], [-4.844, -1.196, 13.156], [-1.488, -1.245, 13.279], [-6.038, 2.19, 13.401], [-6.257, -3.883, 13.409], [-7.439, -1.269, 15.02], [-4.131, -1.217, 15.204], [-2.424, 1.498, 15.272], [-5.483, -3.903, 15.48], [-1.849, -0.851, 15.53], [-6.444, 2.212, 15.843], [-9.291, -0.369, 15.946], [-5.88, -0.12, 16.086], [-4.186, 2.606, 16.189], [-7.337, -2.978, 16.406], [-2.148, -0.404, 17.851], [-8.54, -0.389, 18.059], [-6.856, 2.421, 18.156], [-3.425, 2.587, 18.31], [-6.296, 0.059, 18.372], [-7.624, -2.54, 18.717], [-4.001, 0.51, 18.771], [-0.577, 0.722, 18.948], [-5.378, -2.09, 19.046], [-5.265, 3.518, 19.262], [-6.617, 0.489, 20.661], [-3.226, 0.466, 20.886], [-8.054, -2.347, 21.038], [-4.61, -2.129, 21.162], [-0.991, 0.912, 21.268], [-2.318, -1.666, 21.569], [-5.198, -4.196, 21.65]]}, "structure_relaxed_in_r2scan": {"lattice_angstrom": [[-3.239, 5.61, 0.0], [-6.478, -5.61, 0.0], [2.063, -0.66, 37.875]], "species": ["P", "P", "P", "P", "P", "P", "V", "P", "V", "P", "P", "P", "P", "Zn", "Zn", "Zn", "Zn", "Zn", "O", "Zn", "O", "O", "O", "O", "O", "Zn", "Zn", "Zn", "Zn", "Zn", "Zn", "O", "O", "O", "O", "O", "O", "Zn", "Zn", "Zn", "Zn", "Zn", "Zn", "O", "O", "O", "O", "O", "O", "Zn", "Zn", "Zn", "Zn", "Zn", "Zn", "O", "O", "O", "O", "O", "O", "Zn", "Zn", "Zn", "Zn", "Zn", "Zn", "O", "O", "O", "O", "O", "O", "Zn", "Zn", "Zn", "Zn", "Zn", "Zn", "O", "O", "O", "O", "O", "O", "Zn", "Zn", "Zn", "Zn", "Zn", "Zn", "O", "O", "O", "O", "O", "O", "Zn", "Zn", "Zn", "Zn", "Zn", "Zn", "O", "O", "O", "O", "O", "O", "Zn", "Zn", "Zn", "Zn", "Zn", "Zn", "O", "O", "O", "O", "O", "O", "P", "P", "P", "V", "V", "P", "P", "P", "P", "P", "P", "P", "P", "V", "V", "P", "P", "P", "P", "P", "P", "P", "P", "V", "V", "P", "P", "P", "P", "P", "P", "P", "P", "V", "V", "P"], "cartesian_positions_angstrom": [[-7.044, 2.238, -16.122], [-2.084, -0.667, -15.893], [-8.524, -0.612, -15.782], [-3.243, 1.919, -14.145], [-6.388, -3.651, -14.052], [-4.699, -1.068, -13.844], [-4.093, -3.366, -13.831], [-1.224, -0.727, -13.749], [-8.657, -0.112, -13.5], [-5.093, 2.82, -13.225], [-8.129, -2.483, -13.19], [-6.431, 0.166, -13.134], [-3.099, 0.114, -12.934], [-8.116, -2.794, -10.832], [-4.866, 2.809, -10.839], [-6.489, 0.019, -10.784], [-3.239, 0.049, -10.61], [-3.278, 5.62, -10.951], [-3.269, 3.754, -10.152], [-4.882, -2.832, -10.682], [-6.48, -1.858, -10.147], [-8.133, 0.918, -10.12], [-3.266, -1.87, -10.124], [-4.89, 0.97, -10.074], [-1.575, 0.974, -10.096], [-4.876, 0.96, -8.103], [-3.25, 3.756, -8.184], [-6.491, -1.86, -8.153], [-3.242, -1.87, -8.13], [-1.595, 0.955, -8.128], [-8.118, 0.922, -8.144], [-4.872, -2.804, -7.524], [-3.244, 5.604, -7.49], [-3.238, 0.012, -7.527], [-6.49, 0.002, -7.507], [-4.86, 2.828, -7.499], [-8.109, -2.782, -7.516], [-6.484, 0.0, -5.531], [-4.86, 2.814, -5.526], [-4.865, -2.802, -5.543], [-3.24, 0.005, -5.543], [-8.103, -2.797, -5.541], [-0.004, 0.0, -5.524], [-8.099, 0.941, -4.903], [-3.247, -1.864, -4.907], [-6.481, -1.869, -4.904], [-4.861, 0.938, -4.908], [-3.24, 3.742, -4.896], [-1.625, 0.942, -4.906], [-8.097, 0.935, -2.929], [-3.239, -1.87, -2.929], [-6.478, -1.87, -2.929], [-4.858, 0.935, -2.929], [-3.239, 3.74, -2.929], [-1.619, 0.935, -2.929], [-6.478, 0.0, -2.296], [-4.858, 2.805, -2.296], [-4.858, -2.805, -2.296], [-3.239, 0.0, -2.296], [-8.097, -2.805, -2.296], [0.0, 0.0, -2.296], [-6.478, 0.0, -0.316], [-4.858, 2.805, -0.316], [-4.858, -2.805, -0.316], [-3.239, 0.0, -0.316], [-8.097, -2.805, -0.316], [0.0, 0.0, -0.316], [-8.097, 0.935, 0.316], [-3.239, -1.87, 0.316], [-6.478, -1.87, 0.316], [-4.858, 0.935, 0.316], [-3.239, 3.74, 0.316], [-1.619, 0.935, 0.316], [-8.097, 0.935, 2.296], [-3.239, -1.87, 2.296], [-6.478, -1.87, 2.296], [-4.858, 0.935, 2.296], [-3.239, 3.74, 2.296], [-1.619, 0.935, 2.296], [-6.478, 0.0, 2.929], [-4.858, 2.805, 2.929], [-4.858, -2.805, 2.929], [-3.239, 0.0, 2.929], [-8.097, -2.805, 2.929], [0.0, 0.0, 2.929], [-6.486, 0.006, 4.893], [-4.878, 2.814, 4.909], [-4.849, -2.802, 4.912], [-3.238, -0.03, 4.91], [-8.107, -2.806, 4.902], [0.007, 0.003, 4.89], [-8.1, 0.932, 5.557], [-3.246, -1.88, 5.601], [-6.481, -1.863, 5.516], [-4.86, 0.931, 5.506], [-3.247, 3.748, 5.528], [-1.614, 0.928, 5.519], [-4.837, 0.932, 7.463], [-1.603, 0.915, 7.48], [-6.475, -1.848, 7.476], [-3.265, 3.762, 7.493], [-8.114, 0.936, 7.526], [-3.265, -1.9, 7.627], [-1.63, 2.811, 8.053], [-3.231, 0.026, 8.115], [-4.825, 2.768, 8.14], [-4.935, -2.831, 8.171], [-6.465, 0.024, 8.176], [-9.714, -0.003, 8.238], [-1.621, 2.745, 9.973], [-3.139, -0.05, 10.1], [-6.409, -0.017, 10.106], [-4.914, 2.77, 10.119], [-4.946, -2.703, 10.186], [-0.072, 0.041, 10.212], [-3.268, -1.901, 10.359], [-6.623, -1.841, 10.723], [-3.248, 3.712, 10.733], [-1.658, 0.99, 10.779], [-8.047, 0.972, 10.884], [-4.78, 0.906, 10.926], [-2.888, 3.482, 12.446], [-7.689, 0.717, 12.55], [-4.39, 0.908, 12.639], [-7.11, -1.738, 12.738], [-2.024, 1.314, 12.916], [-4.863, -1.156, 13.119], [-1.436, -1.167, 13.258], [-6.082, 2.235, 13.324], [-6.277, -3.865, 13.396], [-7.427, -1.222, 15.038], [-4.134, -1.196, 15.166], [-2.431, 1.467, 15.292], [-5.492, -3.886, 15.473], [-1.856, -0.885, 15.556], [-6.443, 2.268, 15.835], [-9.302, -0.358, 15.959], [-5.849, -0.054, 16.064], [-4.175, 2.593, 16.214], [-7.346, -2.972, 16.392], [-2.116, -0.415, 17.891], [-8.535, -0.381, 18.061], [-6.847, 2.358, 18.189], [-3.408, 2.566, 18.335], [-6.283, -0.028, 18.408], [-7.6, -2.498, 18.722], [-3.985, 0.476, 18.803], [-0.551, 0.736, 18.96], [-5.346, -2.139, 19.089], [-5.261, 3.476, 19.277], [-6.578, 0.444, 20.71], [-3.205, 0.43, 20.93], [-8.031, -2.452, 21.087], [-4.572, -2.174, 21.214], [-0.964, 0.795, 21.327], [-2.274, -1.672, 21.607], [-5.155, -4.258, 21.689]]}}], "notes_on_the_results": {"notes": ["at electron barriers under 0.37 eV the Fermi level is inside r²SCAN's own conduction band, whose electrons may hold the barrier up"]}, "run_times": ["structure search with the learned potential PET-MAD, 2 runs (157 to 201 atoms): 885 to 1,432 s each on 16 vCPUs (AMD EPYC).", "r²SCAN relaxation in our DFT code (157 atoms): 561 s on 16 vCPUs (Intel Xeon).", "r²SCAN single point in our DFT code (157 atoms): 2,387 s on 16 vCPUs (Intel Xeon)."]}